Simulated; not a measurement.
{"formula": "RbKPb2Sb2", "space_group": "P3m1", "property": "band gap", "method": {"name": "HSE06, without phonons or spin–orbit coupling, but for the values that name the coupling", "program": "dft", "known_error": "In our tests on 56 compounds of Tl, Pb or Bi, HSE06 without spin–orbit coupling missed the measured gap by 0.5 eV on average, and was usually too wide."}, "notes": ["HSE06's band edges were sought on its k-mesh, at points where the ground state's bands lie at or near their edges, and where its own levels pointed to a narrower gap. So a place that symmetry doesn't fix is usually taken from those bands, and is only rough.", "The change that spin–orbit coupling makes to the gap is from HSE06 made self-consistent with it.", "The gap with the coupling is the one to compare with measurement.", "In our tests on 16 gaps under 4 eV, HSE06 with the coupling was 0.2 eV narrower than measured on average, and it can be 1 eV narrower in an ionic crystal.", "Coordinates of k are in the reciprocal axes of the conventional cell.", "The remaining notes are on the crystal's structure and ground state.", "The ground state's two gaps alone don't show whether spin–orbit coupling has inverted the bands."], "caution": "Some of these results are doubtful; see the notes after them.", "structure": {"cell": {"a": 4.553, "c": 12.855}, "sites": [["Rb", "1a", 0, 0, 0], ["K", "1b", "1/3", "2/3", 0.5007], ["Pb", "1c", "2/3", "1/3", 0.2122], ["Pb", "1c", "2/3", "1/3", 0.6982], ["Sb", "1a", 0, 0, 0.3245], ["Sb", "1b", "1/3", "2/3", 0.8102]], "relaxed_in": "r²SCAN+rVV10", "starting_structure": "a calculated one from the Open Quantum Materials Database"}, "values": {"band_gap_eV": 0.64, "gap_type": "indirect", "valence_top_at": "near k = (0.07, 0.03, 0.02)", "conduction_bottom_at": "Γ", "least_direct_gap_eV": 0.82, "least_direct_gap_at": "near k = (0.05, 0, 0)", "band_gap_with_spin_orbit_eV": 0.27, "gap_type_with_spin_orbit": "indirect, but nearly direct", "least_direct_gap_with_spin_orbit_eV": 0.3}, "ground_state": {"method": "r²SCAN+rVV10", "program": "dft", "energy_above_hull_meV_per_atom": 1, "band_gap_eV": 0.55, "band_gap_with_spin_orbit_eV": 0.22, "magnetic_order": "none"}, "notes_on_the_results": {"notes": ["At their nearest, the two edges' k-points lie 0.14 Å⁻¹ apart.", "In so narrow a gap the coupling may have inverted the bands, which this calculation doesn't check."]}, "run_times": {"this_property": ["HSE06 single point with band energies (6 atoms, 72 k-points, bands at 3 k-points): 32 s on 16 vCPUs (Intel Xeon).", "HSE06+SOC single point with band energies, 5 runs (6 atoms, 72 k-points): from 3.9 min (bands at 4 k-points) to 16 min (bands at 15 k-points) on 16 vCPUs, summing to 53 min.", "Together these used 14 vCPU-hours."]}}